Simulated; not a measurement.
{"formula": "Rb2BaCr2O8", "space_group": "R-3m", "property": "orbital make-up of the electronic states", "method": {"name": "r²SCAN, with Löwdin's projections of the states", "program": "our DFT code", "known_error": "In our tests on 61 crystals, our DFT code and VASP agreed within 0.05 eV on a centre and 1 point on a share nine times in ten, but another choice of orbitals often changes a share by 10 to 60% of itself, and typically moves a centre by 0.1 eV, or by 0.3 for an early metal's d and 0.7 for a metal's p."}, "notes": ["Our DFT code projects the states on free atoms' orbitals, made orthogonal by Löwdin's method, and our own script averages over energy, so counts and shares are approximate.", "A shell's centre is the mean energy of the middle 80% of its filled states, over all its element's atoms, and its marks are the means around their 10% and 90% points. Its count includes its share of the bonds, so a formally empty shell has one too.", "What a shell has below the lowest energy that is counted, as in the 2s bands of N, O and F, is left out, so its count can be short.", "Energies are from the valence-band top, and states are counted down to −12 eV, or −17 for Rb 4p and Ba 5p. A shell may have gaps between its marks, so its centre is a mean and needn't be a level. Weight in a distant band can pull a mark far out, and the centre too.", "The shares of the highest filled and the lowest empty state are means over any states that are degenerate with them. Those within 0.3 eV can differ, since a flatter band nearby can outweigh that state.", "The rest of the states lies in shells that aren't named, such as most elements' outer s, or in no orbital, as between the atoms. Most metals' empty p shells aren't projected on, so their neighbours' counts and shares take in part of that weight.", "The empty d shell of Ba is projected on for the shares, and not for the counts.", "The d shell of Ba is wide enough to take in part of the neighbours' states, so its weight in the filled states can be too high.", "These states are calculated without spin–orbit coupling, which would split Ba 5p and Rb 4p.", "The remaining notes are on the crystal's structure and ground state.", "In a chromate or an alkali metal's vanadate, the gap in r²SCAN can be too wide, as four were by 15 to 23% in our tests."], "structure": {"cell": {"a": 5.788, "c": 22.318}, "sites": [["Rb", "6c", 0, 0, 0.2007], ["Ba", "3a", 0, 0, 0], ["Cr", "6c", 0, 0, 0.4027], ["O", "6c", 0, 0, 0.3295], ["O", "18h", 0.1548, 0.8452, 0.5731]], "relaxed_in": "r²SCAN", "starting_structure": "a calculated one from the Materials Cloud three-dimensional crystals database, as copied in the data set Massive Atomic Diversity"}, "values": {"filled_shells": {"Rb 4p": {"electrons_per_atom": 6.0, "centre_eV": -8.08, "lower_mark_eV": -8.4, "upper_mark_eV": -7.7}, "Ba 5p": {"electrons_per_atom": 5.9, "centre_eV": -9.95, "lower_mark_eV": -10.0, "upper_mark_eV": -9.2}, "Cr 3d": {"electrons_per_atom": 3.9, "centre_eV": -3.24, "lower_mark_eV": -3.6, "upper_mark_eV": -3.0}, "O 2p": {"electrons_per_atom": 4.8, "centre_eV": -1.68, "lower_mark_eV": -3.4, "upper_mark_eV": -0.2}}, "shares_within_0.3_eV_of_the_valence_band_top_percent": {"O 2p": 98, "the rest": 2}, "shares_within_0.3_eV_of_the_conduction_band_bottom_percent": {"Cr 3d": 54, "O 2p": 38, "Ba 5d": 1, "the rest": 6}, "shares_of_the_highest_filled_state_percent": {"O 2p": 99, "the rest": 1}, "shares_of_the_lowest_empty_state_percent": {"Cr 3d": 54, "O 2p": 33, "Ba 5d": 1, "the rest": 11}}, "ground_state": {"method": "r²SCAN", "program": "our DFT code", "energy_above_hull_meV_per_atom": 0, "magnetic_order": "none"}, "notes_on_the_results": {"notes": ["The highest energy at which Rb 4p holds most of the states is −7.77 eV, and the next band begins 3.95 eV above that. The highest energy at which Ba 5p holds most of the states is −9.77 eV, and the next band begins 1.35 eV above that."]}, "run_times": {"this_property": ["Our DFT code, r²SCAN single point with density of states, 2 runs (13 atoms, 5×5×5 k-mesh, 12×12×12 k-mesh for the density of states): 17 to 21 s each on 16 vCPUs (AMD EPYC).", "Of these, the runs added for the analysis of the shells (methods run: r²SCAN) used 4.5 vCPU-minutes.", "Of these, the runs added for the analysis of the band edges (methods run: r²SCAN) used 5.6 vCPU-minutes.", "A calculation may also rest on runs that weren't added for it."]}}